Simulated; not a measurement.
{"formula": "YCu4Al8", "space_group": "I4/mmm", "property": "surface energy and work function", "of": {"face": "(1 0 1)", "terminations": ["Al, with Cu2Al2 at 0.67 Å beneath it as cut", "Al, with YCu2Al2 at 1.23 Å beneath it as cut"]}, "method": {"name": "r²SCAN on a slab", "program": "dft", "known_error": "In our r²SCAN tests, work functions were 0.2 eV too low on average and up to 0.7 (37 faces of 16 crystals), and five elements' mean surface energies within 21% of measurement; compounds' are untested."}, "notes": ["The surface stress is rough: in our test on one face of a metal, it went from 0.8 to 1.9 N/m with the mesh and the thickness.", "The cut breaks 22.6 Al–Al (2.71 to 3.16 Å), 18.1 Cu–Al (2.54 to 2.67 Å), 11.3 Y–Al (3.05 to 3.19 Å), 4.5 Cu–Cu (2.55 Å) and 4.5 Y–Cu (3.34 Å) bonds per nm², for the two new faces together.", "The slab's two sides differ, so its energy and stress are their means, and any pair of numbers is in the order of the terminations.", "The slab is bare and stoichiometric. A learned potential (PET-OMat) chose its cut and starting positions, from which r²SCAN relaxed it, with its middle held. A reconstruction may have been missed, and no other thickness was tried."], "values": {"mean_surface_energy_J_per_m2": 1.24, "work_function_eV": [4.32, 4.08], "mean_tensile_surface_stress_averaged_over_directions_N_per_m": 1.9, "outer_atoms_move_out_from_slab_middle_A": [{"Al": -0.22}, {"Al": -0.09}]}, "structure": {"cell": {"a": 8.743, "c": 5.094}, "sites": [["Y", "2a", 0, 0, 0], ["Cu", "8f", 0.25, 0.25, 0.25], ["Al", "8i", 0.3484, 0, 0], ["Al", "8j", 0.2806, 0.5, 0]], "relaxed_in": "r²SCAN", "starting_structure": "a calculated one from the Materials Project", "slab": {"atoms": 39, "thickness_A": 13.2, "surface_cell": {"a": 6.69, "b": 6.69, "gamma": 81.7}}}, "ground_state": {"method": "r²SCAN", "program": "dft", "energy_above_hull_meV_per_atom": 0, "magnetic_order": "none"}, "notes_on_the_results": {"notes": ["Another cut of this face gives 1.28 J/m², as the mean of its two sides."]}, "run_times": {"this_property": ["The learned potential PET-OMat, first guess at the structure, which DFT may not use (13 atoms): 10 s on 4 vCPUs (AMD EPYC).", "The learned potential PET-OMat, screening and relaxations of candidate slabs, 3 runs (at most 112 atoms): from 43 s (1 face) to 2.9 min (12 faces) on 16 vCPUs (Intel Xeon), summing to 4.6 min.", "r²SCAN relaxation in a fixed cell, 6 runs (cell with vacuum): from 31 s (26 atoms, 64 k-points, 4 steps) to 3.4 min (78 atoms, 20 k-points, 6 steps) on 16 vCPUs (AMD EPYC), summing to 9.6 min.", "r²SCAN single point, 12 runs: from 14 s (13 atoms, 11×11×11 k-mesh) to 4.4 min (78 atoms, 45 k-points, cell with vacuum) on 16 vCPUs (AMD EPYC), summing to 17 min.", "Together these used 8.3 vCPU-hours.", "These runs were for 6 cuts of its faces together."]}}